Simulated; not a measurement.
{"formula": "Ca4Al6O12(SO4)", "space_group": "I-43m", "property": "elastic stiffness", "method": {"name": "r²SCAN, from the stresses under strains of about 1% with the atoms relaxed, at 0 K", "program": "dft", "known_error": "In our tests of r²SCAN on semiconductors and insulators without moments, the bulk modulus was typically 6% from the measured one (167 crystals), and the shear modulus 4%, mostly too high (57)."}, "notes": ["The constants are the independent ones, in Voigt's notation.", "The first three moduli are a polycrystal's, as Hill's means of Reuss's and Voigt's bounds, and they give the sound speeds and the Debye temperature. The hydrostatic bulk modulus is a single crystal's, in the limit of zero pressure. The minimum conductivity is Cahill's estimate of what vibrations alone would carry in the same solid fully disordered, at high temperature, and isn't the crystal's.", "An elastically stable crystal can still have unstable vibrations.", "The remaining notes are on the crystal's structure and ground state.", "The gap in r²SCAN is typically 20 to 30% too narrow, by our tests."], "values": {"bulk_modulus_GPa": 93.7, "shear_modulus_GPa": 28.4, "young_modulus_GPa": 77.3, "poisson_ratio": 0.36, "elastically_stable": true, "elastic_constants_GPa": {"C11": 115, "C12": 82.9, "C44": 41.3}, "density_g_per_cm3": 2.7, "hydrostatic_bulk_modulus_GPa": 93.7, "bulk_modulus_bounds_GPa": [93.7, 93.7], "shear_modulus_bounds_GPa": [25.5, 31.3], "universal_anisotropy_index": 1.1, "bulk_over_shear_modulus": 3.3, "young_moduli_along_x_y_z_GPa": [46.0, 46.0, 46.0], "linear_compressibilities_along_x_y_z_per_TPa": [3.56, 3.56, 3.56], "longitudinal_sound_speed_km_per_s": 6.97, "transverse_sound_speed_km_per_s": 3.24, "mean_sound_speed_km_per_s": 3.65, "debye_temperature_K": 452, "minimum_lattice_thermal_conductivity_W_per_m_K": 1.3}, "measured": ["Measured on Ca4Al6(SO4)O12 (ye'elimite, I4132): density 2.61 g/cm³ (from unit cell, X-ray).", "Measured on Ca4Al6(SO4)O12 (ye'elimite, I4132): density 2.61 g/cm³ (measured specific gravity)."], "structure": {"cell": {"a": 9.083}, "sites": [["Ca", "8c", 0.1873, 0.1873, 0.1873], ["Al", "12d", 0.25, 0.5, 0], ["S", "2a", 0, 0, 0], ["O", "8c", 0.4058, 0.4058, 0.4058], ["O", "24g", 0.1463, 0.1463, 0.4289]], "relaxed_in": "r²SCAN", "starting_structure": "a calculated one from the Materials Project"}, "ground_state": {"method": "r²SCAN", "program": "dft", "energy_above_hull_meV_per_atom": 37, "magnetic_order": "none"}, "notes_on_the_results": {"notes": ["The remaining notes are on the crystal's structure and ground state.", "Another structure of this formula, one from the Materials Project in space group Aem2, lies 28 meV per atom below the crystal."]}, "run_times": {"this_property": ["r²SCAN relaxation in a fixed cell for the elastic constants, 3 runs (27 atoms, 4×4×4 k-mesh): from 10 s (1 step) to 26 s (5 steps) on 16 vCPUs (AMD EPYC), summing to 59 s."]}}